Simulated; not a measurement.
{"formula": "Mn3WO6", "space_group": "R3", "property": "phonon spectrum", "method": {"name": "harmonic phonons by finite displacements in r²SCAN+U", "program": "The DFT code for the forces and phonopy 4.13 for the dynamical matrices, with our own scripts for the force constants, their interpolation and the sums", "known_error": "In our tests of r²SCAN on magnetic insulators, mostly with a U, the highest optical frequency at Γ, without any longitudinal shift, was typically 1% from the measured one and at worst 35% (17 crystals), and the entropy, which lacks the spins' part, up to 22% too low (4). Those tests had phonopy's usual interpolation, and not this one, which hasn't been tested against measurement. It's least sure for the softest sound waves, which it can make too stiff or too soft, and so for the displacements, above all in layers, chains or molecules."}, "notes": ["The force constants are from frozen waves at 4 distinct wavevectors, on a superlattice that is at least 10 Å across.", "The LO–TO splitting is from Born charges and ε∞ found by perturbation theory with PBEsol+U, on the crystal as relaxed in PBEsol+U, with a U of 3.9 eV on Mn and 6.2 eV on W, so the longitudinal modes and the highest frequency are less sure than the rest.", "The optical frequencies at Γ are without the shift of the longitudinal modes.", "The sums over the modes are given whether or not the crystal survives to each temperature, and leave out anharmonicity, thermal expansion and the spins' part.", "The forces are those of its calculated ferrimagnetic order at 0 K.", "An instability between the calculated wavevectors could be missed, as could a weak one to a uniform strain.", "The Debye temperature is that of a Debye spectrum with the same mean frequency, and can lie far from the usual one, which rests on the sound waves.", "Wavevectors q are in the reciprocal axes of the conventional cell.", "The values leave out spin–orbit coupling.", "The remaining notes are on the crystal's structure and ground state.", "In our tests on oxides of divalent Mn or Ni, the gap in r²SCAN with a U was mostly too narrow, by up to 1.8 eV.", "r²SCAN+U can choose the wrong magnetic order, or give one to a crystal that really has none."], "values": {"has_imaginary_modes": false, "highest_frequency_cm-1": 776, "optical_frequencies_at_gamma_cm-1": [110, 158, 158, 167, 184, 184, 206, 209, 209, 232, 232, 276, 276, 297, 332, 348, 348, 375, 454, 454, 489, 541, 541, 571, 612, 612, 769], "highest_longitudinal_frequency_at_gamma_cm-1": 776, "frequencies_at_zone_boundary_cm-1": {"q = (0, 1/2, 1)": [76, 95, 106, 116, 122, 137, 158, 172, 182, 191, 202, 218, 255, 263, 288, 301, 304, 340, 351, 383, 409, 450, 474, 520, 534, 554, 574, 640, 689, 766], "q = (1/2, 0, 1/2)": [77, 82, 91, 112, 120, 142, 175, 182, 195, 196, 219, 220, 251, 260, 270, 284, 295, 337, 351, 362, 400, 455, 458, 528, 531, 548, 575, 643, 702, 771], "q = (0, 0, 3/2)": [80, 80, 101, 116, 116, 129, 165, 189, 189, 221, 221, 234, 250, 250, 289, 289, 305, 354, 354, 370, 409, 446, 446, 523, 536, 536, 615, 615, 682, 775]}, "dispersion_cm-1": {"(ζ, 0, 0)": {"ζ = 0": [0, 0, 0, 110, 158, 167, 168, 184, 188, 206, 209, 220, 232, 240, 276, 286, 297, 332, 348, 375, 412, 454, 489, 520, 541, 546, 571, 612, 715, 769], "ζ = 3/4*": [67, 79, 102, 111, 133, 145, 163, 169, 182, 211, 219, 232, 248, 261, 282, 300, 314, 327, 357, 375, 396, 451, 472, 503, 532, 547, 592, 629, 694, 770], "ζ = 3/2": [76, 95, 106, 116, 122, 137, 158, 172, 182, 191, 202, 218, 255, 263, 288, 301, 304, 340, 351, 383, 409, 450, 474, 520, 534, 554, 574, 640, 689, 766]}, "(ζ, ζ, 0)": {"ζ = 0": [0, 0, 0, 110, 158, 167, 168, 184, 188, 206, 209, 220, 232, 240, 276, 286, 297, 332, 348, 375, 412, 454, 489, 520, 541, 546, 571, 612, 715, 769], "ζ = 1/3*": [81, 95, 103, 111, 120, 132, 143, 181, 189, 200, 213, 233, 248, 260, 281, 293, 315, 335, 347, 385, 396, 453, 461, 506, 544, 559, 565, 656, 687, 767], "ζ = 1/2": [76, 95, 106, 116, 122, 137, 158, 172, 182, 191, 202, 218, 255, 263, 288, 301, 304, 340, 351, 383, 409, 450, 474, 520, 534, 554, 574, 640, 689, 766]}, "(0, 0, ζ)": {"ζ = 0": [0, 0, 0, 111, 158, 158, 172, 184, 184, 209, 209, 232, 232, 257, 276, 276, 329, 348, 348, 371, 385, 454, 454, 522, 541, 541, 612, 612, 674, 776], "ζ = 3/4*": [47, 48, 93, 106, 138, 139, 164, 179, 198, 215, 217, 233, 248, 253, 278, 286, 315, 348, 355, 373, 397, 446, 452, 522, 536, 540, 613, 614, 678, 776], "ζ = 3/2": [80, 80, 101, 116, 116, 129, 165, 189, 189, 221, 221, 234, 250, 250, 289, 289, 305, 354, 354, 370, 409, 446, 446, 523, 536, 536, 615, 615, 682, 775]}}, "density_of_states": {"bin_width_cm-1": 40, "percent_of_modes": [0, 4, 9, 8, 10, 9, 8, 9, 6, 5, 2, 7, 3, 7, 3, 2, 1, 3, 0, 3]}, "mean_frequency_cm-1": 328, "mean_frequency_by_element_cm-1": {"Mn": 189, "W": 181, "O": 423}, "debye_temperature_of_the_mean_frequency_K": 630, "widest_gap_cm-1": 50, "branch_groups": [{"branches": 21, "range_cm-1": [0, 412], "kinetic_energy_percent": {"O": 45, "Mn": 42, "W": 13}}, {"branches": 2, "range_cm-1": [445, 489], "kinetic_energy_percent": {"O": 94}}, {"branches": 5, "range_cm-1": [496, 657], "kinetic_energy_percent": {"O": 96}}, {"branches": 1, "range_cm-1": [674, 715], "kinetic_energy_percent": {"O": 92}}, {"branches": 1, "range_cm-1": [765, 776], "kinetic_energy_percent": {"O": 99}}], "zero_point_energy_meV_per_atom": 61.0, "vibrational_free_energy_meV_per_atom": {"50 K": 61, "100 K": 59, "200 K": 49, "298 K": 31, "600 K": -62, "1000 K": -240}, "vibrational_entropy_J_per_K_mol_atoms": {"50 K": 1.4, "100 K": 5.4, "200 K": 14.0, "298 K": 21.2, "600 K": 36.5, "1000 K": 48.7}, "isochoric_heat_capacity_J_per_K_mol_atoms": {"50 K": 3.2, "100 K": 8.8, "200 K": 16.1, "298 K": 19.8, "600 K": 23.4, "1000 K": 24.3}, "isochoric_specific_heat_at_298_K_J_per_g_K": 0.445, "mean_on_site_force_constant_N_per_m": {"Mn": 139, "W": 589, "O": 197}, "rms_displacement_along_one_axis_at_298_K_Å": {"Mn": 0.085, "W": 0.064, "O": 0.085}, "rms_displacement_along_one_axis_at_0_K_Å": {"Mn": 0.045, "W": 0.028, "O": 0.057}, "rms_displacement_by_axis_at_298_K_Å": {"Mn": {"c": 0.094, "perpendicular to c": 0.08}, "W": {"c": 0.064, "perpendicular to c": 0.064}, "O": {"c": 0.09, "perpendicular to c": 0.083}}}, "structure": {"cell": {"a": 5.325, "c": 14.071}, "sites": [["Mn", "3a", 0, 0, 0], ["Mn", "3a", 0, 0, 0.2254], ["Mn", "3a", 0, 0, 0.505], ["W", "3a", 0, 0, 0.7167], ["O", "9b", 0.011, 0.3783, 0.4489], ["O", "9b", 0.0575, 0.6812, 0.2903]], "relaxed_in": "r²SCAN+U (U = 1.7 eV on Mn and 3 eV on W)", "starting_structure": "a calculated one from the Open Quantum Materials Database"}, "ground_state": {"method": "r²SCAN+U", "program": "dft", "energy_above_hull_meV_per_atom": 9, "magnetic_order": "ferrimagnetic"}, "notes_on_the_results": {"notes": ["For the interpolation, each force constant, apart from the dipoles' part, which is summed by Ewald's method, is shared among its pair's periodic images, with weights that fall as the seventh power of their distance, and the shares are then adjusted to meet Born and Huang's conditions of rotational invariance and zero stress. That leaves the modes at the superlattice's own wavevectors as they were calculated.", "The zone's boundary is listed only where a wave doubles the cell. The softest mode there has 54% of its kinetic energy on W, 34% on Mn and 12% on O. Mn moves furthest.", "The dispersion's lines are in the reciprocal axes of the conventional cell, and run from Γ up to the wave that doubles the primitive cell. A point with * is interpolated, which is least sure for the lowest branches, and can make a real mode imaginary, or an imaginary one real. At ζ = 0 the longitudinal modes have their shift for that direction."]}, "run_times": {"this_property": ["r²SCAN+U single point (10 atoms, 6×6×6 k-mesh, spin-polarised): 22 s on 4 vCPUs (AMD EPYC).", "r²SCAN+U single point, 92 runs (spin-polarised): from 11 s (10 atoms, 6×6×6 k-mesh) to 86 s (20 atoms, 108 k-points) on 16 vCPUs, summing to 43 min.", "PBEsol+U single point, 2 runs (10 atoms, spin-polarised): 7 s (98 k-points) and 19 s (7×7×7 k-mesh) on 4 vCPUs (AMD EPYC).", "PBEsol+U relaxation (10 atoms, 98 k-points, spin-polarised, 6 steps): 17 s on 4 vCPUs (AMD EPYC).", "PBEsol+U single point with band energies (10 atoms, 7×7×7 k-mesh, bands at 92 k-points, spin-polarised): 12 s on 16 vCPUs (Intel Xeon).", "PBEsol+U single point with band energies, 2 runs (10 atoms, 7×7×7 k-mesh, spin-polarised): 25 s (bands at 52 k-points) and 28 s (bands at 60 k-points) on 4 vCPUs (AMD EPYC).", "PBEsol+U DFPT permittivity and Born charges with their ground state (10 atoms, 5×5×5 k-mesh, further k-points of its own for the field's response, spin-polarised): 18 s on 16 vCPUs (Intel Xeon).", "phonopy, phonon spectrum and thermal properties from given force constants (10 atoms): 6 s on 4 vCPUs (AMD EPYC).", "phonopy, phonon spectrum and thermal properties from given force constants (10 atoms): 42 s on 1 vCPU (Intel Xeon).", "phonopy, phonon density of states from given force constants (10 atoms): 19 s on 1 vCPU (Intel Xeon).", "phonopy, phonon dispersion from given force constants (10 atoms): 1 s on 1 vCPU (Intel Xeon).", "Together these used 12 vCPU-hours."]}}